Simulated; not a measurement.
{"formula": "La2SbP", "space_group": "P4/mmm", "property": "band gap", "method": {"name": "HSE06, without phonons or spin–orbit coupling, but for the values that name the coupling", "program": "dft", "known_error": "In our tests HSE06 closed several narrow gaps, of up to 0.3 eV, and an optical one of 0.75 eV. A zero can also be false where the real crystal has a lower symmetry."}, "caution": "The crystal's structure or ground state is in some doubt; see the notes after the results.", "structure": {"cell": {"a": 4.459, "c": 6.315}, "sites": [["La", "1a", 0, 0, 0], ["La", "1d", 0.5, 0.5, 0.5], ["Sb", "1b", 0, 0, 0.5], ["P", "1c", 0.5, 0.5, 0]], "relaxed_in": "r²SCAN+rVV10", "starting_structure": "a calculated one from the Alexandria database"}, "values": {"band_gap_eV": 0.0, "band_gap_with_spin_orbit_eV": 0.0}, "ground_state": {"method": "r²SCAN+rVV10", "program": "dft", "energy_above_hull_meV_per_atom": 93, "band_gap_eV": 0.0, "band_gap_with_spin_orbit_eV": 0.0, "magnetic_order": "none"}, "notes_on_the_results": {"notes": ["The valence and conduction bands overlap, by at least 0.19 eV.", "When HSE06 is made self-consistent with spin–orbit coupling, any gap is still under 0.05 eV.", "The remaining notes are on the crystal's structure and ground state.", "The ground state's bands, in r²SCAN+rVV10, touch or overlap only slightly, and that functional can close a real gap."]}, "run_times": {"this_property": ["HSE06 single point with band energies (4 atoms, 108 k-points, bands at 6 k-points): 8 s on 16 vCPUs (AMD EPYC).", "HSE06+SOC single point (4 atoms, 108 k-points): 79 s on 16 vCPUs (Intel Xeon).", "Together these used 23 vCPU-minutes."]}}